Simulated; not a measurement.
{"formula": "K2MoBr4F2", "space_group": "Fmmm", "property": "effective masses", "method": {"name": "r²SCAN+U+rVV10 without spin–orbit coupling or phonons, as the bare bands' conductivity masses, averaged over each edge's carriers at 300 K", "program": "The DFT code and BoltzTraP2 26.3.1"}, "notes": ["A carrier's mass is the harmonic mean over directions.", "The distance to the next band is the least at one k-point, among the states within 0.1 eV of the edge.", "The moments are held in their order, which a real crystal may have lost at 300 K. Another order, even of nearly the same energy, can halve or double a heavy mass.", "Values are capped at 50 mₑ. A heavier mass is only rough, and the interpolation's noise can make it far too light.", "These masses can depend strongly on the U, and with the same U two codes differed by a quarter in one of our tests. Real carriers in such a crystal may hop as small polarons, which are left out.", "The remaining notes are on the crystal's structure and ground state.", "r²SCAN+U+rVV10 can choose the wrong magnetic order, or give one to a crystal that really has none."], "caution": "Some of these results are doubtful; see the notes after them.", "values": {"electron_mass_mₑ": 5.0, "electron_masses_by_direction_mₑ": {"along b": 2.6, "along a": 4.6, "along c": "over 50"}, "electron_density_of_states_mass_mₑ": 5.3, "effective_density_of_conduction_states_at_300_K_per_cm3": 3.1e+20, "distance_to_the_next_conduction_band_of_its_spin_eV": 1.09, "hole_mass_mₑ": 12, "hole_masses_by_direction_mₑ": {"along a": 5.1, "along b": 41, "along c": 48}, "hole_density_of_states_mass_mₑ": 7.5, "effective_density_of_valence_states_at_300_K_per_cm3": 5.2e+20, "distance_to_the_next_valence_band_of_its_spin_eV": 0.35}, "structure": {"cell": {"a": 8.658, "b": 10.259, "c": 10.691}, "sites": [["K", "8f", 0.25, 0.25, 0.25], ["Mo", "4a", 0, 0, 0], ["Br", "8h", 0, 0.2499, 0], ["Br", "8i", 0, 0, 0.243], ["F", "8g", 0.2207, 0, 0]], "relaxed_in": "r²SCAN+U+rVV10 (U = 2.7 eV on Mo)", "starting_structure": "a calculated one, made by putting other elements into a structure from the Materials Project or the Crystallography Open Database and relaxing it with the learned potential PET-OMat"}, "ground_state": {"method": "r²SCAN+U+rVV10", "program": "dft", "energy_above_hull_meV_per_atom": 27, "magnetic_order": "antiferromagnetic"}, "notes_on_the_results": {"notes": ["Electrons: 2.60 mₑ along b, 4.57 along a and over 100000 along c, with a harmonic mean of 4.98. Their density-of-states mass, with all bands and valleys, is 5.31 mₑ. At the edge's own wavevector, the next band of its spin lies 1.10 eV higher. Among the states within 0.1 eV of the edge, that vertical distance falls to about 1.09 eV.", "The magnetic cell is twice as large as the crystal's primitive cell. That folds the bands, so the next band can be the same one, brought from another wavevector.", "The remaining notes are on the crystal's structure and ground state.", "The gap in r²SCAN+U+rVV10 may be too narrow, but a U on Mo or W can also open a gap in a crystal that is really a metal."], "on_the_method": {"known_error": "We have no test on magnets or on bands as narrow as its electrons' and holes', whose masses depend strongly on the functional and the U, and whose real carriers often hop as small polarons."}}, "run_times": {"this_property": ["r²SCAN+U+rVV10 single point with band energies, 5 runs (18 atoms, 96 k-points, spin-polarised): from 18 s (bands at 17 k-points) to 2.5 min (bands at 320 k-points) on 16 vCPUs (Intel Xeon), summing to 6.4 min.", "BoltzTraP2, band interpolation and Boltzmann transport (18 atoms, 6 bands, 131 irreducible k-points): 3 s on 4 vCPUs (Intel Xeon).", "Together these used 1.7 vCPU-hours."]}}